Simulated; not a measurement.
{"material": "amorphous SiO₂/largely crystalline HfO₂ with an oxide layer of 50% Dy and 50% Nd", "family": "dipole layers between amorphous silica and largely crystalline hafnia", "design": {"dopant": "Dy", "codopant": "Nd", "share": 50}, "added_cations_1e14_per_cm2": {"Dy": 3.63, "Nd": 3.63}, "method": "Learned potentials made this structure. NEP89 quenched the two films, and PET-MAD relaxed them, and then, with every mass set to 25 u, melted the middle of the stack at 5000 K, held it at 3200 K for 4.5 ps, cooled it to 1400 K in 9 ps and then to 100 K, and relaxed it. r²SCAN in our DFT code at 500 eV (PAW, Γ point, dipole correction) then relaxed it for up to 12 steps, towards 0.12 eV/Å. Atoms tagged 0 stayed where the potentials put them, and those tagged 2 moved as one body. The undoped stacks' and crystalline oxides' values were calculated beforehand in our DFT code, with the same PAW files. A threshold shift is the vacuum step of a blank, which is the same stack with a layer of HfO₂, less this stack's. The learned potential is poor for open 4f shells, so it melted Y in place of Dy, and only the DFT relaxation tells the two apart. There Dy is trivalent, with its 4f electrons held in the core, so their levels are left out of the gap. The learned potential is poor for open 4f shells, so it melted La in place of Nd, and only the DFT relaxation tells the two apart. There Nd is trivalent, with its 4f electrons held in the core, so their levels are left out of the gap.", "check_against_measurements": "This method missed its check: for six elements, differences between mean shifts were 0.32 V off, where 0.25 was allowed and predicting no change gives 0.44. That supports a large change's direction, and not its size. The other quantities are unchecked. Measured with Dy alone, in other stacks: about −0.25 V from a 1 nm cap, of which an unknown share reached the interface (Van Elshocht et al., Journal of Vacuum Science and Technology B 27, 209, 2009). No measured shift was compared for Nd.", "limits": "There is no silicon channel, gate metal or fixed charge, and the layer was put at the interface by hand. The potentials have no explicit long-range electrostatics. PET-MAD's energies favour large dipoles more than r²SCAN's do, so it probably exaggerates differences between layers. The slab's free faces can set its gap. The melt's height is fixed by an assumed volume for each oxide, which the added thickness mostly repeats.", "note": "This is one small glass. Its step scatters from glass to glass by 0.6 to 1.2 V, depending on the layer, so only the mean of many is a prediction. A state's shares are as our DFT code divides it among the atoms, and another division would give other shares.", "caution": "Some of these results are doubtful; see the notes after them.", "zero_of_the_shifts": "The blank only adds HfO₂ to HfO₂, which should shift nothing, yet its vacuum step lies 0.26 ± 0.05 V from that of the stack with no layer, for an unknown cause. So the zero of these shifts is unsure by about that much, and those from the blank were mostly more negative than the measured ones.", "threshold_shift_of_all_cells_V": {"mean": -0.592, "standard_error": 0.069, "cells": 128, "mean_from_the_stack_with_no_layer": -0.327}, "r2SCAN": {"vacuum_step_hafnia_less_silica_eV": 0.641, "slab_gap_eV": 4.18, "highest_filled_state_shares": {"Si": 0.0, "O": 0.96, "Hf": 0.04, "Nd": 0.0, "Dy": 0.01}, "lowest_empty_state_shares": {"Si": 0.11, "O": 0.6, "Hf": 0.17, "Nd": 0.09, "Dy": 0.03}, "threshold_shift_V": -1.037, "largest_force_left_eV_per_angstrom": 0.064, "dopants": {"Dy": {"effective_coordination_number": 6.17, "oxygen_bond_angstrom": 2.325, "share_of_its_oxygens_on_Si": 0.52, "share_of_its_oxygens_on_Hf": 0.67}, "Nd": {"effective_coordination_number": 5.87, "oxygen_bond_angstrom": 2.452, "share_of_its_oxygens_on_Si": 0.74, "share_of_its_oxygens_on_Hf": 0.42}}, "Si_O_Si_bridges": 38, "oxygens_on_one_Si": 20, "O_O_bonds": 0}, "structure_from_the_learned_potentials": {"cell_angstrom": [10.5, 10.5, 30.0], "elements": "Si O O Si Si Si Si O O Si Si O Si O O O O O O Si O O Si O O O O Si O Si O Si O O O O O O Si O O O Si O Si O Si Si O Si O Si Si O O Si O O O O O O O Si O Si O O O O O O O O O O Hf O O O O O O Hf Hf O Hf Hf Hf Hf O Hf O O Hf Hf Hf O O O O O O Hf Hf O O O O O O O Hf O O Hf O O O O O Hf O Hf O O O O O O O Hf O Hf O Hf Hf O O O Hf O Hf Hf O O O O O O Nd Dy O Dy O O O O Nd Dy O Nd Dy Nd", "tags": "11100111110010101000110110011010100010101011100001110010100110110111010111121121121111111211121121112122112111212211122121112212122112112111221111111111111111111111", "positions_angstrom": [[9.525, 9.538, 14.614], [4.261, 4.511, 10.507], [0.495, 8.451, 10.906], [3.596, 3.694, 6.489], [5.059, 10.08, 8.309], [2.999, 4.614, 16.179], [4.472, 7.806, 12.301], [2.091, 0.563, 11.523], [9.591, 0.055, 12.058], [1.685, 7.448, 11.354], [6.963, 6.134, 8.077], [6.933, 4.547, 8.367], [9.726, 9.457, 10.902], [4.485, 0.013, 5.099], [5.412, 1.493, 14.87], [4.47, 0.942, 7.613], [4.499, 8.649, 13.709], [0.477, 1.61, 7.756], [4.698, 9.013, 7.161], [1.615, 8.083, 6.948], [4.563, 6.213, 12.524], [10.149, 5.748, 9.22], [4.222, 6.594, 6.442], [7.948, 3.516, 10.697], [7.671, 1.969, 12.832], [10.227, 4.294, 7.098], [6.672, 10.283, 8.476], [3.557, 0.655, 10.798], [3.171, 3.939, 12.826], [5.058, 1.201, 6.096], [8.547, 4.244, 13.18], [3.952, 9.093, 5.698], [10.029, 0.008, 9.604], [4.401, 7.62, 5.161], [2.312, 8.982, 5.739], [0.42, 6.954, 6.876], [5.834, 8.364, 11.545], [8.428, 6.353, 7.374], [4.312, 3.236, 9.511], [5.656, 6.439, 7.184], [1.334, 6.702, 12.719], [4.059, 3.789, 8.037], [3.974, 8.918, 15.289], [3.321, 2.058, 9.971], [7.2, 3.246, 9.279], [4.502, 2.638, 5.645], [7.608, 0.792, 7.577], [0.862, 3.185, 7.573], [8.03, 2.126, 8.448], [7.186, 7.565, 10.908], [3.126, 8.208, 11.505], [0.916, 5.054, 9.972], [9.959, 5.845, 7.615], [2.048, 3.235, 6.473], [7.576, 6.479, 11.98], [10.395, 0.1, 8.01], [6.802, 6.991, 9.438], [1.39, 3.783, 9.0], [3.802, 5.15, 5.841], [4.235, 10.067, 9.724], [4.547, 0.818, 12.077], [8.996, 0.065, 7.148], [9.165, 8.328, 13.614], [4.45, 4.632, 12.122], [0.916, 9.347, 7.749], [7.452, 3.49, 12.29], [5.784, 2.569, 9.63], [8.306, 8.722, 10.658], [6.688, 1.162, 6.261], [1.925, 6.3, 10.198], [2.917, 7.122, 7.357], [4.516, 5.061, 16.654], [3.627, 10.319, 20.663], [1.357, 0.759, 20.666], [7.079, 6.736, 16.192], [6.886, 0.168, 24.901], [5.373, 3.647, 19.237], [0.109, 5.562, 19.916], [8.815, 5.945, 23.261], [9.694, 2.874, 19.847], [9.585, 6.116, 17.545], [10.08, 3.904, 22.52], [9.219, 7.508, 21.092], [8.3, 1.845, 18.725], [10.07, 7.418, 19.086], [3.805, 7.269, 18.728], [2.767, 1.514, 19.258], [5.288, 6.872, 20.256], [0.261, 2.237, 21.458], [5.413, 5.745, 23.771], [6.276, 6.014, 21.948], [5.764, 2.213, 22.031], [9.858, 8.735, 16.037], [3.726, 9.336, 23.729], [7.219, 9.734, 19.974], [10.471, 5.831, 21.953], [7.752, 7.523, 22.555], [4.185, 2.435, 20.652], [0.943, 8.397, 20.406], [10.244, 5.499, 14.699], [6.798, 4.746, 24.745], [3.388, 7.596, 16.018], [0.518, 7.446, 23.025], [5.646, 9.787, 23.711], [2.714, 8.756, 19.549], [5.424, 8.997, 16.076], [7.559, 2.611, 22.811], [6.784, 0.384, 18.425], [6.322, 5.555, 18.658], [3.646, 7.661, 21.29], [2.137, 2.408, 22.646], [4.258, 5.03, 20.251], [2.89, 0.48, 22.473], [6.211, 7.816, 23.881], [2.642, 10.287, 18.234], [5.155, 7.138, 17.158], [1.753, 3.346, 20.139], [6.531, 0.2, 22.094], [4.771, 4.032, 22.748], [4.285, 2.496, 18.008], [3.659, 6.476, 24.273], [3.061, 4.021, 21.658], [0.682, 2.787, 13.607], [1.18, 4.805, 13.393], [8.694, 9.202, 23.172], [10.038, 0.736, 22.616], [6.745, 2.658, 20.253], [9.05, 2.332, 24.85], [0.576, 4.355, 11.379], [1.986, 5.571, 22.238], [4.606, 1.222, 23.297], [7.77, 5.04, 17.2], [9.174, 0.782, 17.247], [8.328, 0.861, 23.732], [1.089, 8.155, 17.937], [10.365, 9.274, 21.948], [8.452, 3.988, 23.946], [1.266, 2.059, 17.918], [8.758, 0.428, 20.256], [6.782, 3.133, 17.752], [2.609, 7.604, 23.029], [1.604, 9.535, 22.777], [5.389, 2.952, 16.156], [0.446, 3.902, 18.536], [2.359, 5.438, 14.948], [9.275, 3.519, 17.343], [1.836, 4.884, 17.308], [8.611, 8.728, 18.779], [6.466, 8.317, 21.173], [5.888, 3.938, 12.484], [0.202, 1.918, 11.34], [0.777, 10.42, 16.961], [7.09, 4.069, 15.515], [7.598, 9.413, 16.917], [0.137, 0.258, 14.714], [8.088, 10.371, 14.876], [2.913, 10.121, 15.286], [6.092, 8.21, 18.639], [9.132, 2.418, 14.941], [0.89, 6.794, 16.144], [3.335, 3.117, 15.629], [2.948, 1.512, 13.879], [8.296, 6.305, 13.995], [6.486, 0.064, 13.156]]}, "structure_after_r2SCAN": {"cell_angstrom": [10.5, 10.5, 30.0], "elements": "Si O O Si Si Si Si O O Si Si O Si O O O O O O Si O O Si O O O O Si O Si O Si O O O O O O Si O O O Si O Si O Si Si O Si O Si Si O O Si O O O O O O O Si O Si O O O O O O O O O O Hf O O O O O O Hf Hf O Hf Hf Hf Hf O Hf O O Hf Hf Hf O O O O O O Hf Hf O O O O O O O Hf O O Hf O O O O O Hf O Hf O O O O O O O Hf O Hf O Hf Hf O O O Hf O Hf Hf O O O O O O Nd Dy O Dy O O O O Nd Dy O Nd Dy Nd", "tags": "11100111110010101000110110011010100010101011100001110010100110110111010111121121121111111211121121112122112111212211122121112212122112112111221111111111111111111111", "positions_angstrom": [[9.924, 9.353, 14.404], [4.455, 4.52, 10.479], [0.684, 8.444, 10.909], [3.596, 3.694, 6.489], [5.059, 10.08, 8.309], [3.411, 4.366, 15.989], [4.666, 7.739, 12.256], [2.27, 0.481, 11.581], [9.805, 0.083, 12.064], [1.847, 7.393, 11.337], [6.963, 6.134, 8.077], [6.933, 4.547, 8.367], [9.897, 9.436, 10.949], [4.485, 0.013, 5.099], [5.684, 1.151, 14.766], [4.47, 0.942, 7.613], [4.732, 8.62, 13.629], [0.477, 1.61, 7.756], [4.698, 9.013, 7.161], [1.615, 8.083, 6.948], [4.752, 6.151, 12.516], [10.166, 5.75, 9.222], [4.222, 6.594, 6.442], [8.002, 3.476, 10.663], [7.843, 1.882, 12.812], [10.227, 4.294, 7.098], [6.672, 10.283, 8.476], [3.701, 0.65, 10.822], [3.376, 3.798, 12.715], [5.058, 1.201, 6.096], [8.813, 4.163, 13.06], [3.952, 9.093, 5.698], [10.136, 0.008, 9.621], [4.401, 7.62, 5.161], [2.312, 8.982, 5.739], [0.42, 6.954, 6.876], [6.013, 8.345, 11.51], [8.428, 6.353, 7.374], [4.361, 3.233, 9.507], [5.656, 6.439, 7.184], [1.557, 6.582, 12.681], [4.059, 3.789, 8.037], [4.337, 8.752, 15.253], [3.36, 2.067, 10.022], [7.212, 3.242, 9.28], [4.502, 2.638, 5.645], [7.608, 0.792, 7.577], [0.862, 3.185, 7.573], [8.03, 2.126, 8.448], [7.354, 7.548, 10.877], [3.311, 8.113, 11.458], [0.941, 5.056, 9.96], [9.959, 5.845, 7.615], [2.048, 3.235, 6.473], [7.749, 6.434, 11.909], [10.395, 0.1, 8.01], [6.879, 7.029, 9.411], [1.39, 3.783, 9.0], [3.802, 5.15, 5.841], [4.258, 10.051, 9.717], [4.735, 0.78, 12.055], [8.996, 0.065, 7.148], [9.571, 8.212, 13.322], [4.656, 4.566, 12.104], [0.916, 9.347, 7.749], [7.642, 3.41, 12.29], [5.807, 2.513, 9.577], [8.471, 8.72, 10.651], [6.688, 1.162, 6.261], [1.99, 6.267, 10.138], [2.917, 7.122, 7.357], [4.952, 4.784, 16.396], [4.251, 9.791, 20.497], [1.966, 0.257, 20.449], [7.515, 6.383, 15.973], [7.478, -0.377, 24.712], [5.941, 3.202, 19.087], [0.654, 5.084, 19.699], [9.408, 5.399, 23.072], [10.27, 2.403, 19.643], [9.996, 5.825, 17.365], [10.672, 3.359, 22.331], [9.814, 6.966, 20.93], [8.792, 1.45, 18.574], [10.561, 6.995, 18.937], [4.331, 6.827, 18.545], [3.334, 1.069, 19.04], [5.852, 6.388, 20.055], [0.817, 1.691, 21.255], [6.006, 5.2, 23.582], [6.839, 5.491, 21.753], [6.337, 1.718, 21.867], [10.256, 8.438, 15.772], [4.319, 8.791, 23.54], [7.729, 9.343, 19.855], [11.063, 5.284, 21.757], [8.345, 6.978, 22.366], [4.78, 1.919, 20.446], [1.509, 7.886, 20.236], [10.552, 5.301, 14.605], [7.391, 4.201, 24.556], [3.785, 7.373, 15.894], [1.111, 6.9, 22.836], [6.238, 9.242, 23.522], [3.264, 8.314, 19.384], [5.849, 8.744, 15.925], [8.152, 2.066, 22.622], [7.274, -0.013, 18.306], [6.871, 5.111, 18.492], [4.223, 7.158, 21.108], [2.73, 1.862, 22.457], [4.815, 4.55, 20.098], [3.483, -0.066, 22.284], [6.804, 7.27, 23.692], [3.203, 9.838, 18.067], [5.61, 6.84, 16.929], [2.321, 2.859, 19.956], [7.124, -0.345, 21.905], [5.364, 3.486, 22.559], [4.774, 2.15, 17.816], [4.252, 5.931, 24.084], [3.633, 3.477, 21.484], [0.94, 2.592, 13.486], [1.441, 4.633, 13.296], [9.287, 8.657, 22.983], [10.631, 0.191, 22.427], [7.328, 2.253, 20.11], [9.643, 1.786, 24.661], [0.665, 4.299, 11.345], [2.579, 5.025, 22.049], [5.199, 0.677, 23.108], [8.259, 4.664, 16.998], [9.637, 0.41, 17.078], [8.92, 0.315, 23.542], [1.501, 7.848, 17.764], [10.963, 8.703, 21.811], [9.045, 3.442, 23.757], [1.818, 1.619, 17.721], [9.262, 0.058, 20.097], [7.287, 2.71, 17.566], [3.202, 7.058, 22.84], [2.197, 8.989, 22.588], [5.778, 2.648, 15.995], [0.998, 3.451, 18.361], [2.702, 5.217, 14.812], [9.806, 3.175, 17.125], [2.29, 4.57, 17.161], [9.132, 8.347, 18.667], [7.113, 7.763, 20.938], [6.081, 3.88, 12.51], [0.49, 1.867, 11.267], [1.27, 10.039, 16.807], [7.514, 3.644, 15.368], [8.092, 9.058, 16.796], [0.572, 0.035, 14.579], [8.479, 10.165, 14.718], [3.234, 9.93, 15.308], [6.597, 7.823, 18.409], [9.462, 2.065, 14.822], [1.264, 6.535, 15.996], [3.709, 2.865, 15.441], [3.12, 1.254, 13.845], [8.671, 6.21, 13.861], [6.718, -0.034, 13.112]]}, "notes_on_the_results": {"known_limit": "Where our DFT code holds a lanthanide's 4f shell in the core, it uses pslibrary's PAW files with an added f projector. That projector was set by agreement with VASP, so a repeat in VASP isn't wholly independent. "}, "run_times": ["melt and quench of 2 cells with the learned potential PET-MAD, 64 runs (164 atoms): 3,372 to 6,911 s each on 4 vCPUs (AMD EPYC).", "r²SCAN relaxation in our DFT code, 128 runs (164 atoms): 130 to 1,704 s each on 16 vCPUs (AMD EPYC, Intel Xeon).", "HSE06 single point in our DFT code, 4 runs (164 atoms): 450 to 790 s each on 16 vCPUs (AMD EPYC)."]}